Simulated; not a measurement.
{"formula": "LaOBr", "space_group": "P4/nmm", "property": "Seebeck coefficient against doping and temperature", "of": {"carriers": "electrons"}, "method": {"name": "Boltzmann equation at a constant relaxation time, on HSE06's bands with spin–orbit coupling, as our own script fitted them to its levels and r²SCAN's", "program": "The DFT code and BoltzTraP2 26.3.1", "known_error": "In our only tests with gaps over 1 eV in r²SCAN, on three oxides and TiCoSb, whose gaps reach 2.2 eV, it fell short of all 14 measured coefficients, typically by a third."}, "notes": ["BoltzTraP2 interpolated the bands from 100 k-points that symmetry leaves distinct, and misses further points near the edges by about 2 meV.", "Each mass is that of one parabolic band with as many electrons and the same conductivity or Seebeck coefficient.", "The values without an axis are for grains of all orientations side by side.", "While one sign of carrier conducts, the coefficient depends on how the relaxation time changes with energy, and not on its length. The second set of values has scattering in proportion to the density of states, which in doped crystals missed measurements by more, nearly always falling short, and sometimes had the wrong sign.", "The highest power factor is sought among the dopings of 10¹⁷ to 10²¹ per cm³ that give the coefficient the carriers' own sign, and leave the Fermi level within 0.5 eV of the gap.", "Doping only moves the Fermi level in the static crystal's bands, which is crude at 10²¹ per cm³. Phonon drag and polarons are left out, and whether the crystal can be so doped or so heated isn't calculated.", "The remaining notes are on the crystal's structure and ground state.", "The gap in r²SCAN is typically 20 to 30% too narrow, by our tests."], "caution": "Some of these results are doubtful; see the notes after them.", "values": {"net_doping_per_cm3": [1e+18, 1e+19, 1e+20, 1e+21], "seebeck_coefficient_microvolt_per_K": {"300 K": [-427, -235, -83, null], "600 K": [-522, -326, -147, null], "900 K": [-577, -380, -193, -45]}, "seebeck_coefficient_with_scattering_by_density_of_states_microvolt_per_K": {"300 K": [-375, -187, -55, null], "600 K": [-468, -273, -103, null], "900 K": [-522, -325, -143, -13]}, "seebeck_coefficient_by_axis_microvolt_per_K": {"a": {"300 K": [-427, -235, -84, null], "600 K": [-523, -327, -149, null], "900 K": [-580, -383, -197, -42]}, "c": {"300 K": [-425, -234, -82, null], "600 K": [-515, -318, -135, null], "900 K": [-561, -363, -172, -67]}}, "conductivity_over_relaxation_time_1e18_per_ohm_m_s": {"300 K": [0.049, 0.48, 4.6, null], "600 K": [0.046, 0.46, 4.4, null], "900 K": [0.044, 0.44, 4.3, 33]}, "conductivity_over_relaxation_time_by_axis_1e18_per_ohm_m_s": {"a": {"300 K": [0.06, 0.59, 5.6, null], "600 K": [0.057, 0.57, 5.5, null], "900 K": [0.055, 0.55, 5.4, 44]}, "c": {"300 K": [0.026, 0.26, 2.5, null], "600 K": [0.024, 0.24, 2.3, null], "900 K": [0.022, 0.22, 2.1, 11]}}, "fermi_level_above_the_conduction_band_bottom_eV": {"300 K": [-0.06, 0.0, 0.12, null], "600 K": [-0.19, -0.06, 0.1, null], "900 K": [-0.33, -0.15, 0.07, 0.48]}, "conductivity_mass_in_electron_masses": {"300 K": [0.58, 0.59, 0.62, null], "600 K": [0.61, 0.61, 0.64, null], "900 K": [0.64, 0.64, 0.66, 0.86]}, "seebeck_mass_in_electron_masses": {"300 K": [0.6, 0.6, 0.63, null], "600 K": [0.62, 0.62, 0.64, null], "900 K": [0.64, 0.64, 0.65, 0.5]}, "highest_power_factor_over_relaxation_time_1e10_W_per_m_K2_s": {"300 K": 3.5, "600 K": 9.6, "900 K": 17}, "doping_at_that_power_factor_per_cm3": {"300 K": 5e+19, "600 K": 1e+20, "900 K": 2e+20}, "seebeck_coefficient_at_that_power_factor_microvolt_per_K": {"300 K": -120, "600 K": -130, "900 K": -139}, "gap_of_these_bands_eV": 5.13}, "structure": {"origin_choice": 2, "cell": {"a": 4.142, "c": 7.647}, "sites": [["La", "2c", 0.25, 0.25, 0.1572], ["O", "2a", 0.75, 0.25, 0], ["Br", "2c", 0.25, 0.25, 0.6427]], "relaxed_in": "r²SCAN", "starting_structure": "a measured one from the Crystallography Open Database"}, "ground_state": {"method": "r²SCAN", "program": "dft", "energy_above_hull_meV_per_atom": 0, "magnetic_order": "none"}, "notes_on_the_results": {"notes": ["The bands are r²SCAN's, corrected by a fit to HSE06's own levels at 70 k-points. Near the edges the fit misses a point that is left out of it by about 7 meV, on average.", "The bands have a gap of 5.13 eV, against a gap of 4.15 eV in r²SCAN with spin–orbit coupling. HSE06 places f bands only roughly, so these results would be unreliable if the narrow f bands of La lay near a band edge, which this calculation doesn't tell.", "Within 0.3 eV of their bottom, the conduction bands have minima at Γ (one valley).", "A null Seebeck coefficient at one doping is where the Fermi level would lie over 0.5 eV beyond the gap, which wasn't calculated."]}, "run_times": {"this_property": ["r²SCAN+SOC single point with band energies, 4 runs (6 atoms, 64 k-points): from 16 s (bands at 7 k-points) to 27 s (bands at 40 k-points) on 4 vCPUs (Intel Xeon), summing to 80 s.", "r²SCAN+SOC single point with band energies (6 atoms, 64 k-points, bands at 69 k-points): 11 s on 16 vCPUs (Intel Xeon).", "Gaussian-process model of a hybrid's correction to the bands, 4 runs: 1 to 2 s each on 4 vCPUs (AMD EPYC), summing to 7 s.", "HSE06+SOC single point with band energies, 3 runs (6 atoms, 75 k-points, light settings): from 69 s (bands at 22 k-points) to 2.0 min (bands at 18 k-points) on 16 vCPUs (Intel Xeon), summing to 5.1 min.", "BoltzTraP2, band interpolation and Boltzmann transport (6 atoms, 9 bands, 100 irreducible k-points): 6 s on 4 vCPUs (AMD EPYC).", "BoltzTraP2, band interpolation and search for valleys (6 atoms, 9 bands, 100 irreducible k-points): 2 s on 4 vCPUs (AMD EPYC).", "Together these used 91 vCPU-minutes."]}}